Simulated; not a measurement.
{"guest": "P", "face": "NiSi(111)", "about": "P in place of Ni, from the face inwards. That bears on whether it gathers at the face of a growing film of NiSi, or is buried in it. The face was cut from the crystal with a = 5.16, b = 3.36, c = 5.60 Å, with Ni and Si outermost.", "method": "Plane-wave PAW DFT in VASP 6.6.1, with its usual datasets at 450 eV. rev-vdW-DF2 made the structures, from the proposals of the learned potential PET-MAD. RPBE, BEEF-vdW and r²SCAN+rVV10 are single points on those, with all lengths scaled to each one's own lattice. The face is an ideal one, in a small cell with no other defect, and energies are electronic unless they say otherwise. The slab is Ni36Si40, 10.7 Å thick with its lowest 26 atoms held, in a cell of 0.77 nm² by 24.3 Å. Its k-mesh is 2×3 shifted for structures and 4×5 shifted for energies, which are extrapolated from a Gaussian smearing of 0.2 eV, and have a dipole correction. The slab's runs have no spin, and each state was tested for a magnet from one start in rev-vdW-DF2. As the clean slab relaxed, an atom moved by 0.33 Å from the ideal cut. Against rev-vdW-DF2's, lengths are +1.0% in RPBE, +0.5% in BEEF-vdW, -0.8% in r²SCAN+rVV10. The guest is counted from PH3 less 3/2 H2, in the gas, and the atom that it replaces from ferromagnetic solid Ni, which needn't be in equilibrium with this compound.", "search": "One Ni atom was replaced in each of 4 of its planes. At each site, PET-MAD relaxed 32 starts up to 1.5 Å off the site, and DFT the lowest one or two that stayed within 2.4 Å of it and left the other atoms on theirs. Any structure in which whole planes of the film had slid was set aside, even if lower, since these values are for the unfaulted film. The guest may be lower between the atoms, on top of the face, or where a neighbour has filled the site, none of which is sought here, and nor is any barrier.", "known_errors": ["Our check against measurements, mostly quoted ones, had only lone atoms in pure metals, with no halogen and only two on a lattice site. It added the interstitials' zero-point energies. For the deepest H's energy against the enthalpy of solution in the bulk, in 14 cases (H), rev-vdW-DF2 was off by a mean 0.11 eV (24% of their mean size), and by 21% in the changes between them, which met our mark. The first figure is 42% in RPBE, 52% in BEEF-vdW and 23% in r²SCAN+rVV10. For the face's state against the deepest, beside the enthalpy of segregation, in 15 cases (C, S, Si and H), rev-vdW-DF2 was off by a mean 0.29 eV (23% of their mean size), and by 56% in the changes between them, which missed our mark. The first figure is 25% in RPBE, 25% in BEEF-vdW and 30% in r²SCAN+rVV10. Those on a lattice site were off by 0.70 eV (50%) and 0.75 eV (79%), against measurements that we had marked beforehand as weak.", "In random samples, the differences between a case's states and tops moved by a mean 0.01 eV (1% of their mean size) and at most 0.10 eV, in 174 cases, with two more k-points each way in rev-vdW-DF2. Lone atoms' formation energies then moved by a mean 0.01 eV (1% of their mean size) and at most 0.14 eV, in 171 cases. The Bader charges' grid wasn't tested.", "Our DFT code, a second code with its own datasets, differed on the energies between states and tops by a mean 0.02 eV (1% of their mean size) and at most 0.14 eV, in 122 cases, and in r²SCAN+rVV10 by a mean 0.02 eV (1% of their mean size) and at most 0.15 eV, in 122 cases. It didn't repeat the formation energies.", "On lattice sites, a larger slab moved those differences in rev-vdW-DF2 by a mean 0.11 eV (13% of their mean size) and at most 0.53 eV, in 18 cases, and the formation energies by a mean 0.09 eV (5% of their mean size) and at most 0.59 eV, in 20 cases.", "Between the atoms, a larger slab moved those differences in rev-vdW-DF2 by a mean 0.08 eV (4% of their mean size) and at most 0.37 eV, in 9 cases, and the formation energies by a mean 0.05 eV (4% of their mean size) and at most 0.20 eV, in 9 cases.", "With three times the starts, on the same potential, 1 of 119 states and 1 of 15 tops were new or over 0.05 eV lower."], "sites": [{"site_under_the_outermost_atoms_Å": 0.3, "the_guest_lies": "beside or over the vacancy, rather than in it", "formation_energy_eV": {"rev-vdW-DF2": 0.13, "RPBE": 0.49, "BEEF-vdW": 0.19, "r²SCAN+rVV10": 0.19, "range": "0.36 eV, 144% of their mean size", "signs": "agree"}, "energy_over_that_at_4.0_Å_eV": {"rev-vdW-DF2": -2.13, "RPBE": -2.16, "BEEF-vdW": -2.19, "r²SCAN+rVV10": -2.4, "range": "0.27 eV, 12% of their mean size", "signs": "agree"}, "in_rev-vdW-DF2": {"move_off_the_site_Å": 1.76, "height_over_the_clean_face's_outermost_atoms_Å": 0.94, "nearest_neighbours_Å": {"Si": [2.3, 2.3, 2.34]}, "bader_charge_e": -1.02, "largest_move_of_a_film_atom_Å": 0.82, "it_and_its_neighbours_Å": "P 0.00 0.00 0.94; Si 1.73 0.74 -0.39; Si 0.92 -1.71 -0.30; Si -1.88 0.59 -0.33"}}, {"site_under_the_outermost_atoms_Å": 0.5, "the_guest_lies": "beside or over the vacancy, rather than in it", "formation_energy_eV": {"rev-vdW-DF2": 0.34, "RPBE": 0.73, "BEEF-vdW": 0.47, "r²SCAN+rVV10": 0.42, "range": "0.39 eV, 80% of their mean size", "signs": "agree"}, "energy_over_that_at_4.0_Å_eV": {"rev-vdW-DF2": -1.92, "RPBE": -1.92, "BEEF-vdW": -1.91, "r²SCAN+rVV10": -2.17, "range": "0.26 eV, 13% of their mean size", "signs": "agree"}, "in_rev-vdW-DF2": {"move_off_the_site_Å": 1.91, "height_over_the_clean_face's_outermost_atoms_Å": 0.99, "nearest_neighbours_Å": {"Si": [2.26, 2.28, 2.35]}, "bader_charge_e": -1.06, "largest_move_of_a_film_atom_Å": 0.56, "it_and_its_neighbours_Å": "P 0.00 0.00 0.99; Si -1.75 0.26 -0.41; Si 0.34 1.94 -0.16; Si 1.12 -1.62 -0.30"}}, {"site_under_the_outermost_atoms_Å": 1.7, "the_guest_lies": "beside or over the vacancy, rather than in it", "formation_energy_eV": {"rev-vdW-DF2": 1.37, "RPBE": 1.8, "BEEF-vdW": 1.55, "r²SCAN+rVV10": 1.65, "range": "0.43 eV, 27% of their mean size", "signs": "agree"}, "energy_over_that_at_4.0_Å_eV": {"rev-vdW-DF2": -0.89, "RPBE": -0.85, "BEEF-vdW": -0.83, "r²SCAN+rVV10": -0.95, "range": "0.12 eV, 14% of their mean size", "signs": "agree"}, "in_rev-vdW-DF2": {"move_off_the_site_Å": 1.68, "height_over_the_clean_face's_outermost_atoms_Å": -0.24, "nearest_neighbours_Å": {"Ni": [2.24, 2.37], "Si": [2.27, 2.32]}, "bader_charge_e": -0.75, "largest_move_of_a_film_atom_Å": 1.38, "it_and_its_neighbours_Å": "P 0.00 0.00 -0.24; Ni 1.73 -0.80 -1.40; Si -0.44 -1.76 1.13; Si 0.08 2.32 -0.28; Ni -2.28 -0.67 -0.24"}}, {"site_under_the_outermost_atoms_Å": 4.0, "the_guest_lies": "in the site", "formation_energy_eV": {"rev-vdW-DF2": 2.26, "RPBE": 2.65, "BEEF-vdW": 2.38, "r²SCAN+rVV10": 2.59, "range": "0.39 eV, 16% of their mean size", "signs": "agree"}, "in_rev-vdW-DF2": {"move_off_the_site_Å": 0.38, "height_over_the_clean_face's_outermost_atoms_Å": -4.02, "nearest_neighbours_Å": {"Si": [2.29, 2.31, 2.4, 2.41, 2.62, 2.63], "Ni": [2.48, 2.53]}, "bader_charge_e": -1.12, "largest_move_of_a_film_atom_Å": 0.37, "it_and_its_neighbours_Å": "P 0.00 0.00 -4.02; Si 1.27 -1.28 -2.61; Si -1.13 -1.47 -5.39; Si -1.79 0.34 -2.46; Si 1.69 -0.83 -5.53; Ni 1.41 1.53 -5.37; Ni -1.11 -2.01 -2.96; Si 1.43 1.94 -2.98; Si -0.92 1.77 -5.74"}}], "doubts": ["Some of these results are doubtful; see the notes after them."], "notes_on_the_results": {"doubts": ["The state at 1.7 Å has one of the film's atoms 1.4 Å off its site, so its energy includes that rearrangement.", "The state at 1.7 Å isn't the lowest that was found. A structure with the guest over 2.4 Å from the site lies 1.16 eV lower, in rev-vdW-DF2 on the structures' mesh, and such structures weren't sought for themselves."]}, "run_times": ["rev-vdW-DF2 single points on a crystal at several volumes in VASP, 2 runs (1 to 8 atoms): 356 to 1,259 s each on 16 vCPUs (AMD EPYC).", "RPBE single points on a crystal at several volumes in VASP, 2 runs (1 to 8 atoms): 41 to 200 s each on 16 vCPUs (AMD EPYC).", "BEEF-vdW single points on a crystal at several volumes in VASP, 2 runs (1 to 8 atoms): 380 to 592 s each on 16 vCPUs (AMD EPYC).", "r²SCAN+rVV10 single points on a crystal at several volumes in VASP, 2 runs (1 to 8 atoms): 106 to 719 s each on 16 vCPUs (AMD EPYC).", "a search with the learned potential PET-MAD, 5 runs (76 atoms): 60 to 137 s each on 16 vCPUs (AMD EPYC).", "rev-vdW-DF2 relaxation of a slab in VASP, with the learned potential PET-MAD choosing the steps, 10 runs (76 atoms): 388 to 814 s each on 16 vCPUs (AMD EPYC, Intel Xeon).", "rev-vdW-DF2 single point on a slab in VASP, with Bader's charges by critic2, 5 runs (76 atoms): 592 to 939 s each on 16 vCPUs (AMD EPYC).", "RPBE, BEEF-vdW and r²SCAN+rVV10 single points on a slab in VASP, 5 runs (76 atoms): 3,671 to 4,975 s each on 16 vCPUs (AMD EPYC, Intel Xeon).", "rev-vdW-DF2 test for spin in VASP, 5 runs (76 atoms): 1,954 to 4,854 s each on 16 vCPUs (AMD EPYC, Intel Xeon).", "rev-vdW-DF2 relaxation of a molecule, and its single points in four functionals, in VASP, 2 runs (2 to 4 atoms): 132 to 197 s each on 16 vCPUs (AMD EPYC)."]}